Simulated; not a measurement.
{"formula": "BaCuTeO6", "space_group": "P312", "property": "refractive index and optical absorption", "method": {"name": "r²SCAN by independent particles, moved to HSE06's gap, without excitons, local fields, phonons or spin–orbit coupling", "program": "dft", "known_error": "We have no test on magnets, and in our tests on 54 other crystals with direct gaps over 1.2 eV, it missed the refractive index measured below the gap by 3% on average."}, "notes": ["HSE06 can hold up moments and open a false gap in a compound of more than divalent copper that is really a metal.", "The onsets share the error of HSE06's gap. In our tests on nine magnetic oxides of copper, HSE06's gap was always wider than the measured one, by 1.4 eV on average.", "The remaining notes are on the crystal's structure and ground state.", "r²SCAN can choose the wrong magnetic order, or give one to a crystal that really has none."], "caution": "Some of these results are doubtful; see the notes after them.", "values": {"refractive_index_at_long_wavelengths": 2.4, "electronic_permittivity": 5.76, "refractive_index_at_589_nm": 2.93, "refractive_index_at_589_nm_by_polarisation": {"across c": 3.15, "along c": 2.44}, "birefringence_at_long_wavelengths": 0.43, "birefringence_at_589_nm": 0.901, "abbe_number": null, "onset_of_direct_absorption_at_1_per_μm_eV": 1.74, "onset_above_band_gap_eV": 0.12, "onset_of_direct_absorption_at_10_per_μm_eV": 1.77, "direct_absorption_at_589_nm_per_μm": 0.03, "efficiency_of_an_ideal_solar_cell_0.5_μm_thick_by_direct_absorption_percent": 22.0}, "structure": {"cell": {"a": 5.13, "c": 5.817}, "sites": [["Ba", "1a", 0, 0, 0], ["Cu", "1d", "1/3", "2/3", 0.5], ["Te", "1f", "2/3", "1/3", 0.5], ["O", "6l", 0.386, 0.0019, 0.688]], "relaxed_in": "r²SCAN", "starting_structure": "a calculated one from the Alexandria database"}, "ground_state": {"method": "r²SCAN", "program": "dft", "energy_above_hull_meV_per_atom": 67, "magnetic_order": "antiferromagnetic"}, "notes_on_the_results": {"notes": ["Every transition is moved up by 1.15 eV, which makes the least direct gap 1.74 eV, as in HSE06. The band gap in HSE06 is 1.62 eV, and without phonons nothing is absorbed between the two.", "The transition across r²SCAN's least direct gap is weak: its Kane energy 2|p|²/m is 0.02 eV, as a mean over polarisations (0.03 across c and 0.00 along c). No transition at that point up to 3.0 eV higher has a mean Kane energy of 1 eV. But absorption is strong just above that gap, so the transition across the least direct gap doesn't describe the edge.", "The polarisations' onsets lie close together: their spread, from where one reaches 1 per μm to where all do, is 0.02 eV.", "Up to 9 eV, the mean ε₂, smoothed by 0.1 eV, has 5 peaks, of which the lowest in energy and the most prominent are 12 at 2.9 eV, 2.4 at 4.4 eV, 3.3 at 4.9 eV and 1.5 at 6.7 eV.", "Light of 589 nm lies above the direct gap, so the index there is the real part of a complex one, which we haven't tested and which can change fast with the wavelength. The mean index rises by 0.6467 from 656 to 486 nm, for an Abbe number of 3.0, which doesn't count, since the crystal absorbs at or near those wavelengths.", "Sunlight (AM1.5G) offers 24.8 mA/cm² above the band gap of 1.62 eV, of which a film 500 nm thick on a mirror, with no reflection at its front, absorbs 18.2 by direct transitions. With only the radiative loss of a perfect absorber with that gap, a film's efficiency would be 22.0%. That is as uncertain as the absorption near the edge.", "The shift exceeds the gap that it corrects, so the strength of the absorption near the edge is uncertain. Where that absorption is strong, the index is uncertain too, even at long wavelengths. In a magnet one shift for all transitions is crude, and those within an ion's own shell, which colour many such crystals, are missing. Its magnetic order, with its orbitals, has less symmetry than the given structure, and so adds to any difference between polarisations. Domains, or warmth, would average that part out. If p, d or f levels of Te form a band edge, spin–orbit coupling mixes them, which can brighten a weak or forbidden transition, though not one that parity forbids.", "The order of its spins splits polarisations that the given structure makes alike, so the spread of the onsets is unsure, and the birefringence may owe something to that order.", "The remaining notes are on the crystal's structure and ground state.", "A distortion to a lower symmetry strains the crystal by up to 2.1% and shifts atoms by up to 0.09 Å, which is averaged out in the structure that is given.", "Without a U, the gap in r²SCAN of a compound with moments on an open d shell can be several times too narrow."]}, "run_times": {"this_property": ["HSE06 single point with band energies (18 atoms, 24 k-points, bands at 7 k-points, spin-polarised): 67 s on 16 vCPUs (AMD EPYC).", "r²SCAN single point with independent-particle optics (18 atoms, 150 k-points, 75-point k-mesh for the optics, 147 bands, k·p interpolation between the k-points, spin-polarised): 91 s on 16 vCPUs (AMD EPYC).", "r²SCAN single point with independent-particle optics (18 atoms, 150 k-points, 1 k-point for the optics, 34 empty bands, spin-polarised): 75 s on 16 vCPUs (AMD EPYC).", "Together these used 62 vCPU-minutes."]}}